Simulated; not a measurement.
{"formula": "Ca2MnPd4As3", "space_group": "P-4m2", "property": "magnetic ground state among collinear orders", "method": {"name": "r²SCAN", "program": "dft", "known_error": "On metals of V to Ni other than oxides and halides in our tests, it told rightly whether a magnet has a net moment or is an antiferromagnet in 82 of 96, made strong magnets' net moments 14% too large on average, and gave moments to 13 of 22 that have no magnetic order. Its competing phases and elements may have used any of our builds. Put on one zero, their energies agreed within 0.13 meV per atom in nine of ten, but about one magnetic run in fifty ended in another state."}, "notes": ["The moments are spins alone, and a site's is that within a sphere whose radius is about 0.4 of its atom's shortest bond.", "Plain r²SCAN's moments in the antiferromagnetic metals that we tested were about right where the measured ones are large, but 1 to 2 μB too high where those are about 2 μB or less. Plain r²SCAN also gives moments, small or large, to many metals that have no magnetic order."], "caution": "Some of these results are doubtful; see the notes after them.", "values": {"magnetic_order": "antiferromagnetic", "kind_of_order_is_decided_in_this_method": true, "net_moment_μB_per_formula_unit": 0.0, "site_moments_μB": {"Mn": [4.16, -4.16]}, "list_of_orders": [{"order": "the ground state's order (spins opposed in all of the Mn–Mn pairs at 4.16 Å and none at 10.87 Å)", "energy_meV_per_magnetic_atom": -2.7}, {"order": "parallel spins", "energy_meV_per_magnetic_atom": 0}, {"order": "spins opposed in none of the Mn–Mn pairs at 4.16 Å and all at 10.87 Å", "energy_meV_per_magnetic_atom": 2.3}, {"order": "spins opposed in all of the Mn–Mn pairs at 4.16 Å and all at 10.87 Å", "energy_meV_per_magnetic_atom": 3.1}]}, "structure": {"cell": {"a": 4.16, "c": 10.873}, "sites": [["Ca", "2g", 0, 0.5, 0.2627], ["Mn", "1a", 0, 0, 0], ["Pd", "1c", 0.5, 0.5, 0.5], ["Pd", "1d", 0, 0, 0.5], ["Pd", "2g", 0, 0.5, 0.8581], ["As", "1b", 0.5, 0.5, 0], ["As", "2g", 0, 0.5, 0.6354]], "relaxed_in": "r²SCAN", "starting_structure": "a calculated one from the Alexandria database"}, "ground_state": {"method": "r²SCAN", "program": "dft", "energy_above_hull_meV_per_atom": 79}, "notes_on_the_results": {"notes": ["By their coarse meshes of k-points, the list's energies can be several meV off.", "Spins are opposed in all of the Mn–Mn pairs at 4.16 Å and in none at 5.88 Å. The spins form alternating (110) layers, 2.9 Å apart.", "This is the lowest state found from seven collinear starts. The list's distances and energies, per Mn, are from rougher runs with fewer k-points, on the structure relaxed from parallel spins. With the full k-points, and relaxed only where that promised a gain, this state lies 10.5 meV per Mn below parallel spins. Relaxing this order promised next to no gain, so its structure is the one to which the parallel start relaxed. The list leaves out further states, from +6.6 up."]}}